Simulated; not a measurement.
{"material": "amorphous B₆₆N₂₅Si₉ at 2.382 g/cm³", "family": "covalent amorphous films", "design": {"base": "B", "second": "Si", "second_percent": 9, "third": "N", "third_percent": 25, "fourth": null, "fourth_percent": 0, "packing": 83}, "nominal_atomic_percent": {"B": 66.0, "N": 25.0, "Si": 9.0}, "method": "One cell of this glass, which learned potentials quenched from the melt and DFT then relaxed. One cell's values scatter about the glass's. Springs hindered gas molecules from forming while it was hot, and where there is Si they also hinder any O from bonding to C or H. The density is an input. So fast a quench leaves far more dangling bonds than a real film has, and the composition may really crystallise or unmix. VASP then calculated the cells in r²SCAN+rVV10 at one k-point, without spin. A cell counts as relaxed if no force is over 0.15 eV/Å. A learned potential proposes how the ions follow a strain or a field, and directions in which it slides are pinned. That can leave one cell's modulus a fifth too high. The moduli are Voigt's averages, an upper bound. Neighbours are counted within 0.4 Å of the sum of their covalent radii but not across four-membered rings, and their means are over the atoms other than hydrogen. The mean bond length averages each kind of bond's median, and leaves out bonds to hydrogen. The formation energy is from the elements' crystals and molecules, whose runs had their own cutoff and k-meshes, with no correction. The electrons' responses are plain r²SCAN's. The spectrum is of independent electrons on a finer mesh, with the empty bands raised by HSE06's shift. The index is at 633 nm, from ε∞ in a finite field, with that spectrum's dispersion. A defect's absorption can pull a cell's index below √ε∞.", "check_against_measurements": {"summary": "Against measurements on deposited films, at their measured densities, this method's mean error, and its root-mean-square error in a change, were: Young's modulus 15% high and 31% (9 cases, and 4 with no value); index 31% high and 76% (10 cases, and 7 with no value); dielectric constant κ 4% low and 23% (13 cases, and 1 with no value). Over amorphous materials of all sorts, they were 1% high and 2% for 50 bond lengths, and 1% high and 13% for 53 coordination numbers. The index did no better than predicting no change. No formation energy or thermal conductivity was compared.", "properties": {"Young's modulus": {"bar": "missed, with an error in a change of 31%, against a bar of 22% and 143% for predicting no change", "least_change_taken_as_resolved": "37%"}, "dielectric constant κ": {"bar": "missed, with an error in a change of 23%, against a bar of 15% and 40% for predicting no change", "least_change_taken_as_resolved": "27%"}, "mean bond length": {"bar": "missed, with an error in a change of 2.7% among films, against a bar of 2% and 22% for predicting no change", "least_change_taken_as_resolved": "4%"}, "mean coordination number": {"bar": "missed, with an error in a change of 13% (15% among films), against a bar of 10% and 69% for predicting no change", "least_change_taken_as_resolved": "17%"}}, "failed": {"refractive index": "an error in a change of 76%, against a bar of 3.5% and 18% for predicting no change"}}, "atoms_in_the_cell": {"B": 67, "N": 25, "Si": 9}, "density_g_per_cm3": 2.382, "youngs_modulus_gpa": 221.628, "mean_coordination": 4.139, "mean_bond_length_angstrom": 1.692, "formation_energy_ev_per_atom": -0.247, "pressure_gpa": 2.445, "bulk_modulus_gpa": 144.645, "shear_modulus_gpa": 89.034, "failures": [], "structure_from_the_learned_potential": {"cubic_cell_side_angstrom": 9.744, "positions_angstrom": {"B": [[6.236, 6.925, 5.572], [2.205, 3.606, 0.32], [2.973, 9.286, 6.211], [4.341, 8.297, 6.258], [0.376, 7.409, 6.213], [1.288, 0.171, 4.691], [1.816, 9.255, 7.457], [3.923, 7.315, 8.661], [0.302, 6.753, 0.616], [0.118, 6.579, 8.739], [1.713, 6.334, 1.436], [6.596, 2.291, 4.175], [0.762, 7.924, 7.832], [1.109, 3.141, 2.506], [8.542, 5.736, 8.006], [8.842, 7.518, 7.665], [4.684, 3.956, 0.257], [0.342, 9.583, 2.09], [0.591, 1.264, 7.421], [3.572, 1.209, 2.78], [5.675, 0.512, 1.124], [2.085, 8.544, 3.931], [2.167, 8.559, 8.94], [2.576, 5.444, 0.298], [5.189, 3.609, 2.565], [7.186, 9.724, 4.122], [8.135, 6.0, 4.231], [1.379, 8.056, 0.871], [1.993, 8.67, 2.211], [8.411, 1.424, 5.719], [1.928, 4.609, 8.667], [0.469, 5.004, 7.897], [8.725, 6.34, 6.348], [0.53, 8.12, 4.646], [9.404, 6.648, 3.338], [6.648, 2.542, 0.524], [8.945, 3.304, 3.858], [8.878, 7.35, 1.666], [2.921, 8.858, 0.753], [3.5, 8.794, 7.77], [0.609, 5.591, 6.209], [6.768, 8.295, 2.161], [4.585, 8.447, 0.849], [3.651, 4.161, 6.084], [0.627, 1.75, 0.354], [3.418, 2.782, 3.249], [6.589, 8.851, 7.292], [2.911, 5.998, 8.305], [2.048, 0.374, 3.112], [3.146, 3.262, 4.834], [0.101, 5.807, 2.009], [8.264, 0.774, 0.364], [0.517, 1.034, 3.456], [7.855, 3.716, 6.043], [1.728, 0.748, 6.207], [9.435, 9.577, 4.366], [2.014, 2.856, 8.435], [8.942, 8.282, 3.245], [5.028, 0.425, 3.031], [1.432, 6.392, 7.514], [2.258, 4.024, 3.379], [8.939, 4.974, 3.229], [3.768, 4.611, 7.705], [3.367, 8.182, 4.912], [9.057, 4.64, 6.746], [3.667, 4.28, 2.399], [3.957, 6.645, 4.675]], "N": [[7.605, 6.511, 5.377], [1.243, 2.834, 1.124], [7.134, 2.841, 8.95], [0.116, 2.425, 3.31], [6.154, 0.948, 3.871], [5.669, 3.403, 1.18], [7.476, 7.539, 1.185], [3.432, 4.313, 0.909], [8.2, 0.214, 5.071], [7.593, 8.212, 8.12], [5.473, 8.976, 1.998], [6.94, 1.171, 1.042], [0.992, 1.859, 8.712], [5.273, 6.092, 4.903], [5.937, 3.488, 3.801], [4.83, 4.157, 8.613], [9.552, 0.649, 0.941], [8.936, 1.479, 7.058], [7.944, 2.654, 4.94], [6.522, 3.984, 6.45], [7.217, 5.632, 8.719], [6.279, 0.505, 7.617], [5.101, 7.532, 9.582], [5.775, 8.077, 6.324], [7.48, 8.614, 3.318]], "Si": [[7.708, 1.318, 8.299], [2.155, 5.145, 5.084], [6.469, 4.22, 8.164], [4.567, 0.833, 7.877], [2.926, 6.022, 3.013], [3.047, 2.257, 6.747], [5.389, 4.389, 5.198], [3.828, 0.929, 0.459], [6.814, 7.188, 9.345]]}}, "structure_relaxed_by_dft": {"cubic_cell_side_angstrom": 9.744, "positions_angstrom": {"B": [[6.22, 6.899, 5.559], [2.174, 3.571, 0.311], [2.995, 9.306, 6.226], [4.351, 8.24, 6.389], [0.329, 7.431, 6.213], [1.227, 0.167, 4.788], [1.851, 9.241, 7.548], [3.904, 7.335, 8.68], [0.363, 6.969, 0.613], [0.118, 6.648, 8.755], [1.742, 6.319, 1.396], [6.631, 2.288, 4.167], [0.765, 7.941, 7.837], [1.114, 3.064, 2.485], [8.521, 5.783, 8.021], [8.827, 7.558, 7.664], [4.701, 3.934, 0.239], [0.159, 8.947, 1.584], [0.563, 1.267, 7.422], [3.645, 1.187, 3.094], [5.686, 0.541, 1.086], [2.088, 8.61, 4.033], [2.4, 8.587, 9.008], [2.561, 5.386, 0.3], [5.231, 3.657, 2.542], [7.176, 9.69, 4.195], [8.113, 5.973, 4.177], [1.62, 8.071, 0.977], [1.858, 9.08, 2.233], [8.42, 1.413, 5.71], [1.909, 4.59, 8.684], [0.452, 4.996, 7.908], [8.684, 6.342, 6.346], [0.579, 8.195, 4.723], [9.281, 6.599, 3.258], [6.685, 2.573, 0.495], [8.905, 3.278, 3.767], [8.872, 7.456, 1.68], [2.977, 9.038, 0.859], [3.556, 8.818, 7.79], [0.585, 5.611, 6.204], [6.759, 8.311, 2.179], [4.583, 8.472, 0.911], [3.59, 4.162, 6.099], [0.645, 1.627, 0.356], [3.441, 2.776, 3.262], [6.632, 8.874, 7.234], [2.927, 5.988, 8.284], [2.14, 0.482, 3.378], [3.094, 3.32, 4.824], [0.097, 5.862, 1.947], [8.231, 0.731, 0.317], [0.485, 0.998, 3.478], [7.872, 3.709, 6.022], [1.732, 0.726, 6.27], [9.384, 9.564, 4.438], [1.947, 2.847, 8.377], [8.923, 8.28, 3.29], [5.1, 0.436, 3.032], [1.441, 6.395, 7.548], [2.253, 3.987, 3.367], [8.94, 4.947, 3.122], [3.798, 4.622, 7.708], [3.346, 8.134, 4.993], [9.043, 4.663, 6.757], [3.668, 4.227, 2.373], [3.88, 6.582, 4.688]], "N": [[7.573, 6.44, 5.354], [1.254, 2.738, 1.108], [7.166, 2.877, 8.927], [0.057, 2.363, 3.224], [6.194, 0.947, 3.891], [5.717, 3.44, 1.163], [7.445, 7.561, 1.19], [3.431, 4.238, 0.884], [8.141, 0.145, 5.2], [7.591, 8.273, 8.146], [5.483, 9.026, 2.017], [6.952, 1.19, 0.992], [0.99, 1.812, 8.713], [5.202, 6.042, 4.964], [5.946, 3.48, 3.787], [4.836, 4.129, 8.585], [9.526, 0.47, 0.841], [8.943, 1.539, 7.039], [7.967, 2.641, 4.909], [6.525, 3.935, 6.441], [7.184, 5.677, 8.698], [6.326, 0.551, 7.501], [5.08, 7.561, 9.622], [5.809, 8.07, 6.301], [7.454, 8.586, 3.359]], "Si": [[7.714, 1.357, 8.261], [2.126, 5.199, 5.071], [6.478, 4.242, 8.15], [4.644, 0.909, 7.747], [2.885, 5.993, 2.953], [3.027, 2.249, 6.707], [5.388, 4.347, 5.202], [3.903, 0.978, 0.266], [6.787, 7.224, 9.363]]}}, "run_times": ["melt and quenches on learned NEPs in LAMMPS, and an anneal on PET-MAD-S 1.6, 6 runs (99 to 101 atoms): 4,266 to 5,159 s each on 4 vCPUs (AMD EPYC, Intel Xeon).", "r²SCAN+rVV10 relaxation in VASP, 5 runs (99 to 101 atoms): 422 to 912 s each on 16 vCPUs (AMD EPYC, Intel Xeon).", "r²SCAN response to a field in VASP, 3 runs (99 to 101 atoms): 1,194 to 1,526 s each on 16 vCPUs (AMD EPYC).", "r²SCAN+rVV10 force constants in VASP, 2 runs (99 to 101 atoms): 439 to 562 s each on 16 vCPUs (AMD EPYC).", "r²SCAN+rVV10 elastic constants in VASP, 5 runs (99 to 101 atoms): 662 to 980 s each on 16 vCPUs (AMD EPYC, Intel Xeon).", "HSE06 levels in VASP, 3 runs (99 to 101 atoms): 66 to 72 s each on 16 vCPUs (AMD EPYC).", "r²SCAN optical spectrum in VASP, 3 runs (99 to 101 atoms): 270 to 364 s each on 16 vCPUs (AMD EPYC, Intel Xeon).", "a step, with no result: 4,136 s on 16 vCPUs (AMD EPYC)."]}